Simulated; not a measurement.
{"formula": "ScRuPtAl", "space_group": "F-43m", "property": "relaxed structure and formation energy", "method": {"name": "r²SCAN", "program": "our DFT code", "known_error": "On alloys and other crystals with few anions or none in our tests, it missed measured formation enthalpies by 0.05 eV per atom and volumes by 1.5% on average. Its competing phases and elements may have used any of our builds. Put on one zero, their energies agreed within 0.13 meV per atom in nine of ten, but about one magnetic run in fifty ended in another state."}, "notes": ["A learned potential took the relaxation's first steps, and DFT finished it. No distortion of lower symmetry was looked for, except any that an order of spins or orbitals brings, so the crystal may be unstable against one.", "The values with spin–orbit coupling rest on a further run, with no atom moved. All the others leave it out. In our tests on six compounds, our DFT code and VASP differed by 0.01 eV per atom on average in the coupling's effect on the formation energy.", "The hull is built from a list of measured and predicted phases of these elements, in the same method. Most of those were relaxed by a learned potential and then loosely by DFT, which in a few left the potential's cell as it was.", "In our tests the cohesive energies of 22 transition metals missed by 0.4 eV per atom on average, and a compound carries its elements' errors in proportion.", "The states at the Fermi level are averaged over about 0.1 eV.", "The formation energy is relative to hcp Sc (ferromagnetic in r²SCAN, unlike the real metal; the moments lower that metal by about 40 meV per Sc atom), hcp Ru, fcc Pt and fcc Al.", "Our list of phases has no other structure of this formula, so none was compared."], "values": {"formation_energy_eV_per_atom": -1.033, "energy_above_hull_meV_per_atom": 10, "cohesive_energy_eV_per_atom": 5.93, "band_gap_eV": 0.0, "states_at_fermi_level_per_eV_per_atom": 0.08, "unenhanced_sommerfeld_coefficient_mJ_per_K2_per_mol_of_atoms": 0.19, "density_g_per_cm3": 10.13, "volume_Å3_per_atom": 15.09, "magnetic_order": "none", "formation_energy_with_spin_orbit_eV_per_atom": -1.023, "band_gap_with_spin_orbit_eV": 0.0, "states_at_fermi_level_with_spin_orbit_per_eV_per_atom": 0.07, "dimensions_of_bonding": 3, "is_polar": false, "nearest_neighbours_Å": {"Ru–Al": 2.7, "Sc–Pt": 2.7, "Sc–Ru": 2.7}, "neighbours": {"Sc": "4 Ru at 2.70 Å, 4 Pt at 2.70 Å and 6 Al at 3.11 Å", "Ru": "4 Sc at 2.70 Å, 4 Al at 2.70 Å and 6 Pt at 3.11 Å", "Pt": "4 Sc at 2.70 Å, 4 Al at 2.70 Å and 6 Ru at 3.11 Å", "Al": "4 Ru at 2.70 Å, 4 Pt at 2.70 Å and 6 Sc at 3.11 Å"}, "lowest_mixture_of_other_formulas": [{"formula": "Ru3PtAl4", "space_group": "R-3m", "share_of_atoms": 0.5, "formation_energy_eV_per_atom": -0.906, "structure_is_by_analogy": true}, {"formula": "ScPt", "space_group": "Cmcm", "share_of_atoms": 0.25, "formation_energy_eV_per_atom": -1.32, "structure_is_from": "OQMD"}, {"formula": "Sc2RuPt", "space_group": "P4/mmm", "share_of_atoms": 0.25, "formation_energy_eV_per_atom": -1.041, "structure_is_from": "Alexandria"}], "energy_above_that_mixture_meV_per_atom": 10}, "structure": {"cell": {"a": 6.227}, "sites": [["Sc", "4a", 0, 0, 0], ["Ru", "4c", 0.25, 0.25, 0.25], ["Pt", "4d", 0.75, 0.75, 0.75], ["Al", "4b", 0.5, 0.5, 0.5]], "relaxed_in": "r²SCAN", "before_relaxation": {"source": "a calculated one from the Alexandria database", "space_group": "F-43m", "cell": {"a": 6.268}, "sites": [["Sc", "4a", 0, 0, 0], ["Ru", "4c", 0.25, 0.25, 0.25], ["Pt", "4d", 0.75, 0.75, 0.75], ["Al", "4b", 0.5, 0.5, 0.5]]}}, "notes_on_the_results": {"notes": ["The ScPt in the mixture lies 15 meV per atom below a measured form, which is in space group Pm-3m (COD 1523662).", "No lower state came from starting with parallel spins. The first, coarse run had moments, which died in the relaxation.", "It has no gap, as the valence and conduction bands overlap, by at least 0.54 eV.", "With spin–orbit coupling it has no gap, as the valence and conduction bands overlap by at least 0.21 eV. Without it there is none, as they overlap by at least 0.54 eV. The two overlaps come from different k-points, so a change in them needn't all be the coupling's."]}, "run_times": {"relaxation_and_ground_state": ["The learned potential PET-MAD, first guess at the structure, which DFT may not use (4 atoms): 10 s on 4 vCPUs (AMD EPYC).", "Our DFT code, r²SCAN single point, 4 runs (4 atoms): from 4 s (8×8×8 k-mesh, light settings) to 9 s (5×5×5 k-mesh, spin-polarised) on 4 vCPUs, summing to 23 s.", "Our DFT code, r²SCAN relaxation, 3 runs (4 atoms): from 11 s (9×9×9 k-mesh, spin-polarised, 4 steps) to 15 s (15×15×15 k-mesh, 5 steps) on 4 vCPUs, summing to 39 s.", "Our DFT code, r²SCAN single point with band energies, 4 runs (4 atoms, 9×9×9 k-mesh): from 5 s (bands at 8 k-points) to 9 s (bands at 377 k-points) on 4 vCPUs, summing to 28 s.", "Our DFT code, r²SCAN single point with density of states (4 atoms, 13×13×13 k-mesh): 10 s on 4 vCPUs (AMD EPYC).", "Our DFT code, r²SCAN+SOC single point with density of states (4 atoms, 13×13×13 k-mesh): 7 s on 16 vCPUs (AMD EPYC).", "Our DFT code, r²SCAN+SOC single point with band energies (4 atoms, 13×13×13 k-mesh, bands at 10 k-points): 21 s on 4 vCPUs (AMD EPYC).", "Together these used 11 vCPU-minutes."]}}